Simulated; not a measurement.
{"formula": "Mo3S7Cl4", "space_group": "P2_1/c", "property": "electric field gradients and quadrupole couplings", "method": {"name": "r²SCAN+rVV10", "program": "dft", "known_error": "In our tests on 74 crystals, 83 quadrupole couplings of various elements lay typically 10% from the measured ones, and within 25% four times in five, though small ones can be far off."}, "notes": ["The gradients are for atoms at rest. Vzz is the tensor's principal value of largest size. A coupling is the size of eQVzz/h, for the isotope's tabulated quadrupole moment Q (Stone, IAEA, INDC(NDS)-0833, 2021). A site's number counts its element's sites in the structure's order.", "The remaining notes are on the crystal's structure and ground state.", "The gap in r²SCAN+rVV10 is typically 20 to 30% too narrow, by our tests."], "values": {"sites": {"Mo1": {"Vzz_1e21_V_per_m2": -4.92, "asymmetry": 0.34, "isotope": "95Mo", "quadrupole_coupling_size_MHz": 2.62, "highest_NQR_line_MHz": 0.768}, "Mo2": {"Vzz_1e21_V_per_m2": -4.26, "asymmetry": 0.14, "isotope": "95Mo", "quadrupole_coupling_size_MHz": 2.26, "highest_NQR_line_MHz": 0.676}, "Mo3": {"Vzz_1e21_V_per_m2": -10.4, "asymmetry": 0.19, "isotope": "95Mo", "quadrupole_coupling_size_MHz": 5.53, "highest_NQR_line_MHz": 1.65}, "S1": {"Vzz_1e21_V_per_m2": 15.9, "asymmetry": 0.08, "isotope": "33S", "quadrupole_coupling_size_MHz": 26.7, "highest_NQR_line_MHz": 13.4}, "S2": {"Vzz_1e21_V_per_m2": -1.77, "asymmetry": 0.51, "isotope": "33S", "quadrupole_coupling_size_MHz": 2.97, "highest_NQR_line_MHz": 1.55}, "S3": {"Vzz_1e21_V_per_m2": 16.9, "asymmetry": 0.08, "isotope": "33S", "quadrupole_coupling_size_MHz": 28.4, "highest_NQR_line_MHz": 14.2}, "S4": {"Vzz_1e21_V_per_m2": 18.1, "asymmetry": 0.12, "isotope": "33S", "quadrupole_coupling_size_MHz": 30.4, "highest_NQR_line_MHz": 15.2}, "S5": {"Vzz_1e21_V_per_m2": 16.5, "asymmetry": 0.1, "isotope": "33S", "quadrupole_coupling_size_MHz": 27.7, "highest_NQR_line_MHz": 13.9}, "S6": {"Vzz_1e21_V_per_m2": 18.2, "asymmetry": 0.12, "isotope": "33S", "quadrupole_coupling_size_MHz": 30.6, "highest_NQR_line_MHz": 15.3}, "S7": {"Vzz_1e21_V_per_m2": 15.8, "asymmetry": 0.09, "isotope": "33S", "quadrupole_coupling_size_MHz": 26.5, "highest_NQR_line_MHz": 13.3}, "Cl1": {"Vzz_1e21_V_per_m2": -13.2, "asymmetry": 0.75, "Vzz_axis": "at 88° to its shortest bond (to Mo)", "isotope": "35Cl", "quadrupole_coupling_size_MHz": 26.1, "highest_NQR_line_MHz": 14.2}, "Cl2": {"Vzz_1e21_V_per_m2": -12.6, "asymmetry": 0.79, "Vzz_axis": "at 89° to its shortest bond (to Mo)", "isotope": "35Cl", "quadrupole_coupling_size_MHz": 24.8, "highest_NQR_line_MHz": 13.6}, "Cl3": {"Vzz_1e21_V_per_m2": 15.1, "asymmetry": 0.08, "Vzz_axis": "towards a neighbouring Mo", "isotope": "35Cl", "quadrupole_coupling_size_MHz": 29.8, "highest_NQR_line_MHz": 14.9}, "Cl4": {"Vzz_1e21_V_per_m2": 16.0, "asymmetry": 0.12, "Vzz_axis": "towards a neighbouring Mo", "isotope": "35Cl", "quadrupole_coupling_size_MHz": 31.6, "highest_NQR_line_MHz": 15.9}}}, "structure": {"cell": {"a": 9.395, "b": 12.113, "c": 13.901, "beta": 123.32}, "sites": [["Mo", "4e", 0.0981, 0.1626, 0.2755], ["Mo", "4e", 0.1413, 0.1163, 0.7818], ["Mo", "4e", 0.3799, 0.2472, 0.2927], ["S", "4e", 0.0914, 0.2158, 0.9083], ["S", "4e", 0.096, 0.2321, 0.6331], ["S", "4e", 0.1226, 0.7047, 0.7528], ["S", "4e", 0.3193, 0.0456, 0.2783], ["S", "4e", 0.3848, 0.1212, 0.4273], ["S", "4e", 0.3997, 0.047, 0.7925], ["S", "4e", 0.436, 0.1193, 0.9356], ["Cl", "4e", 0.0301, 0.0164, 0.3766], ["Cl", "4e", 0.1256, 0.5513, 0.3888], ["Cl", "4e", 0.3121, 0.7154, 0.0931], ["Cl", "4e", 0.4343, 0.2383, 0.1367]], "relaxed_in": "r²SCAN+rVV10", "starting_structure": "a measured one from the Crystallography Open Database"}, "ground_state": {"method": "r²SCAN+rVV10", "program": "dft", "energy_above_hull_meV_per_atom": 0, "magnetic_order": "none"}, "notes_on_the_results": {"notes": ["By Löwdin's projections, Cl1's p orbital along the axis of Vzz holds 1.94 electrons, and the two across it 1.72 each on average; Cl3's p orbital along the axis of Vzz holds 1.66 electrons, and the two across it 1.93 each on average; Cl4's p orbital along the axis of Vzz holds 1.65 electrons, and the two across it 1.92 each on average. These counts move charge from anions to cations, so they compare only between sites with like neighbours, and to about 0.03 electron. In our tests such counts followed large changes of a gradient, but not always those of about 10%."]}, "run_times": {"this_property": ["r²SCAN+rVV10 single point with electric field gradients (56 atoms, 36 k-points): 53 s on 16 vCPUs (AMD EPYC).", "r²SCAN+rVV10 single point (56 atoms, 36 k-points): 82 s on 16 vCPUs (AMD EPYC).", "Together these used 36 vCPU-minutes."]}}